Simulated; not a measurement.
{"material": "amorphous Ba₀.₅Si₀.₅O₁.₂₉N₀.₁₄ on GaN", "family": "amorphous insulators on GaN and silicon carbide", "design": {"channel": "GaN", "host": "Ba", "guest": "Si", "share": 0.5, "nitrogen": 0.1}, "what": "one cell of amorphous Ba₀.₅Si₀.₅O₁.₂₉N₀.₁₄", "formula": "Ba21N6O54Si21", "method": "Quenched from the melt with the learned potential PET-MAD, which also gave the vibrations, and relaxed with its cell in r²SCAN (our DFT code). The gap with vibrations is from one snapshot, so its difference from the gap at rest is noisy. A gap is at Γ. It passes over one filled level for every 20 anions, and up to as many empty ones that are spread over fewer than ten atoms. The optical permittivity is from r²SCAN in VASP.", "check_against_measurements": {"summary": "Barriers for holes were compared with 18 photoemission values from three groups, mostly of simple oxides on GaN. A change of insulator within one group's values was 0.63 eV off, against 1.03 eV for predicting no change, but among the metal oxides alone it was hardly better than predicting no change. Barriers for electrons failed the same check (1.6 eV off, no better than no change), and oxynitrides, the interface's own dipole and the other properties are unchecked.", "properties": {"barrier for holes": {"bar": "missed, with an error in a change of 0.63 eV, where 0.5 was allowed and predicting no change gives 1.03", "least_change_taken_as_resolved": "0.65 eV"}}, "failed": {"barrier for electrons": "an error in a change of 1.63 eV, against a bar of 0.50 and 1.60 for predicting no change"}}, "known_limit": "Against 12 measured cases on GaN and SiC, ten of this method's conduction edges were within about 0.8 eV, as often high as low. MgO's was about 3 eV too low, and that of an oxide of Al and Ti 1.5 eV too high. So a change in the barrier for electrons between insulators was no better than predicting none.", "caveats": ["By our own rule, a cell is partly crystallised if its cations' strongest Bragg peak is over half a perfect crystal's. Glassy ones have 0.15 to 0.4 of it, and some lie between.", "The hybrid's gaps of these glasses can miss those of real films by about 2 eV either way. Silica's is 9.9 eV against a measured 8.9 (Afanas'ev and Stesmans, 2000), and MgO's barriers on GaN are 2.3 eV for holes and 0.1 for electrons, against a measured 1.2 and 2.8 (Supardan and colleagues, 2019)."], "quench_ps": 13.8, "partly_crystallised": false, "density_g_cm3": 4.157, "optical_permittivity_zz": 2.846, "gap_ev": {"r2scan": 3.455, "hse06": 4.297, "dielectric_dependent_pbe0": 5.863, "dielectric_dependent_pbe0_with_vibrations": 5.766}, "cations": {"Ba": {"anions_around": 6.333, "median_bond_angstrom": 2.764}, "Si": {"anions_around": 4.0, "median_bond_angstrom": 1.645}}, "largest_force_left_ev_angstrom": 0.054, "structure_from_learned_potential": {"lattice_angstrom": [[12.105, 0.0, 0.0], [0.0, 12.105, 0.0], [0.0, 0.0, 12.105]], "sites_fractional": [["O", 0.3262, 0.5113, 0.2693], ["O", 0.7345, 0.4516, 0.0291], ["Si", 0.3814, 0.0598, 0.1674], ["O", 0.6025, 0.0548, 0.3692], ["Ba", 0.9917, 0.1522, 0.0095], ["Si", 0.3613, 0.6398, 0.265], ["N", 0.7097, 0.9755, 0.9261], ["Si", 0.8629, 0.1543, 0.4293], ["O", 0.2159, 0.8391, 0.712], ["O", 0.1036, 0.3384, 0.9773], ["Ba", 0.0068, 0.6103, 0.5678], ["O", 0.2107, 0.103, 0.5095], ["Si", 0.4358, 0.6115, 0.0261], ["O", 0.9012, 0.7998, 0.5645], ["O", 0.252, 0.7179, 0.2845], ["Ba", 0.1406, 0.1369, 0.3164], ["Ba", 0.4245, 0.3166, 0.2604], ["Ba", 0.5206, 0.8805, 0.0348], ["O", 0.9257, 0.4327, 0.4905], ["Ba", 0.9221, 0.672, 0.9492], ["O", 0.3277, 0.9662, 0.0898], ["Si", 0.7951, 0.9113, 0.0209], ["Si", 0.9205, 0.9759, 0.2251], ["Ba", 0.5918, 0.1648, 0.9261], ["O", 0.4609, 0.6895, 0.5785], ["O", 0.4557, 0.6998, 0.9282], ["O", 0.0805, 0.5363, 0.8773], ["O", 0.241, 0.2441, 0.6722], ["N", 0.5175, 0.8643, 0.445], ["N", 0.9271, 0.8966, 0.9762], ["Si", 0.1695, 0.7367, 0.3947], ["N", 0.9897, 0.8458, 0.7586], ["O", 0.5341, 0.3409, 0.0417], ["Ba", 0.6683, 0.6862, 0.2164], ["N", 0.8923, 0.0716, 0.3238], ["O", 0.2473, 0.4564, 0.7047], ["O", 0.6957, 0.1034, 0.7405], ["O", 0.303, 0.168, 0.1864], ["O", 0.4066, 0.6804, 0.1431], ["N", 0.9229, 0.8437, 0.2636], ["Si", 0.9512, 0.7079, 0.2646], ["Ba", 0.1497, 0.8516, 0.1091], ["Ba", 0.3335, 0.9088, 0.5497], ["Ba", 0.3592, 0.351, 0.8805], ["O", 0.8373, 0.084, 0.5414], ["O", 0.051, 0.6796, 0.3596], ["O", 0.7093, 0.3569, 0.8319], ["Si", 0.1283, 0.8524, 0.8069], ["O", 0.894, 0.0489, 0.8068], ["Ba", 0.7336, 0.4698, 0.4169], ["Si", 0.0235, 0.3522, 0.4504], ["O", 0.0345, 0.022, 0.1652], ["O", 0.9076, 0.404, 0.8977], ["O", 0.5855, 0.8819, 0.2336], ["O", 0.664, 0.3747, 0.6227], ["O", 0.795, 0.243, 0.9996], ["O", 0.0775, 0.3592, 0.3302], ["O", 0.8322, 0.6802, 0.7372], ["Si", 0.168, 0.356, 0.6703], ["Ba", 0.0385, 0.9784, 0.5571], ["O", 0.6466, 0.6758, 0.459], ["O", 0.4559, 0.6573, 0.3591], ["O", 0.7688, 0.2475, 0.4082], ["Ba", 0.2775, 0.6404, 0.8096], ["O", 0.0623, 0.3468, 0.7576], ["O", 0.7701, 0.8906, 0.7195], ["Si", 0.7867, 0.3621, 0.9431], ["O", 0.8146, 0.9952, 0.1316], ["Ba", 0.3517, 0.5042, 0.5156], ["Si", 0.9675, 0.9458, 0.8577], ["O", 0.3386, 0.5261, 0.9978], ["Si", 0.6019, 0.3812, 0.7416], ["O", 0.4044, 0.0024, 0.2927], ["O", 0.5558, 0.5582, 0.0604], ["O", 0.7409, 0.7923, 0.0499], ["Si", 0.7584, 0.0038, 0.7991], ["Si", 0.306, 0.1815, 0.5633], ["O", 0.0094, 0.6613, 0.1496], ["O", 0.9809, 0.2233, 0.4728], ["Ba", 0.1319, 0.4878, 0.1627], ["O", 0.3992, 0.1017, 0.6136], ["Si", 0.5256, 0.9495, 0.3335], ["O", 0.6258, 0.4261, 0.2221], ["O", 0.1208, 0.3792, 0.5462], ["O", 0.2102, 0.6623, 0.4976], ["O", 0.1016, 0.981, 0.859], ["O", 0.5179, 0.2795, 0.7621], ["Ba", 0.8501, 0.2609, 0.6725], ["Ba", 0.6991, 0.1605, 0.2148], ["Si", 0.5229, 0.7272, 0.4642], ["Ba", 0.7595, 0.8856, 0.4309], ["O", 0.1597, 0.8663, 0.4181], ["Ba", 0.6096, 0.6814, 0.7373], ["Si", 0.0453, 0.4103, 0.882], ["O", 0.8492, 0.6306, 0.3044], ["O", 0.5013, 0.0993, 0.1186], ["O", 0.5377, 0.4937, 0.7706], ["Si", 0.6108, 0.4374, 0.0899], ["Ba", 0.5894, 0.1595, 0.561], ["O", 0.1458, 0.7695, 0.9086], ["Si", 0.871, 0.7994, 0.6939], ["O", 0.3572, 0.2755, 0.4793]]}, "structure_after_r2scan": {"lattice_angstrom": [[12.384, -0.341, 0.154], [-0.341, 12.125, 0.231], [0.154, 0.231, 11.778]], "sites_fractional": [["O", 0.3372, 0.5017, 0.2709], ["O", 0.7356, 0.4642, 0.0124], ["Si", 0.3925, 0.0531, 0.1768], ["O", 0.6108, 0.0529, 0.3708], ["Ba", 0.9824, 0.1658, 0.9955], ["Si", 0.3619, 0.6331, 0.2634], ["N", 0.7213, 0.9789, 0.9414], ["Si", 0.8697, 0.1588, 0.4324], ["O", 0.1906, 0.8247, 0.6884], ["O", 0.0762, 0.3781, 0.9902], ["Ba", 0.0132, 0.6108, 0.6033], ["O", 0.2012, 0.0958, 0.4965], ["Si", 0.4385, 0.6119, 0.0177], ["O", 0.8871, 0.7881, 0.5693], ["O", 0.2448, 0.6915, 0.2728], ["Ba", 0.1396, 0.1765, 0.3082], ["Ba", 0.4366, 0.3124, 0.2589], ["Ba", 0.5257, 0.8783, 0.0388], ["O", 0.9282, 0.4373, 0.5129], ["Ba", 0.915, 0.675, 0.9594], ["O", 0.3443, 0.9617, 0.0928], ["Si", 0.8045, 0.9127, 0.0332], ["Si", 0.9359, 0.9903, 0.2294], ["Ba", 0.5981, 0.1609, 0.9316], ["O", 0.4441, 0.6826, 0.5919], ["O", 0.4588, 0.7049, 0.9166], ["O", 0.0669, 0.5471, 0.8251], ["O", 0.2285, 0.2321, 0.6657], ["N", 0.5231, 0.8628, 0.4611], ["N", 0.9336, 0.9062, 0.9838], ["Si", 0.1701, 0.7195, 0.3902], ["N", 0.9788, 0.838, 0.764], ["O", 0.5411, 0.3428, 0.0381], ["Ba", 0.6554, 0.6786, 0.2259], ["N", 0.9113, 0.0874, 0.324], ["O", 0.254, 0.4397, 0.7182], ["O", 0.6992, 0.0947, 0.7443], ["O", 0.3152, 0.1557, 0.1947], ["O", 0.4168, 0.6769, 0.1394], ["N", 0.9495, 0.8626, 0.2843], ["Si", 0.953, 0.7233, 0.2751], ["Ba", 0.1466, 0.8703, 0.1065], ["Ba", 0.3275, 0.9106, 0.5348], ["Ba", 0.3733, 0.3498, 0.879], ["O", 0.8352, 0.0783, 0.5414], ["O", 0.0444, 0.6754, 0.3681], ["O", 0.7044, 0.3526, 0.8247], ["Si", 0.1179, 0.8448, 0.7972], ["O", 0.8986, 0.0469, 0.8014], ["Ba", 0.7461, 0.4704, 0.4218], ["Si", 0.0226, 0.3651, 0.4631], ["O", 0.0431, 0.0454, 0.1563], ["O", 0.8996, 0.4119, 0.8728], ["O", 0.5903, 0.8784, 0.2401], ["O", 0.6625, 0.3643, 0.6103], ["O", 0.7932, 0.2543, 0.9999], ["O", 0.0701, 0.3842, 0.3362], ["O", 0.8159, 0.6747, 0.7563], ["Si", 0.1681, 0.3456, 0.6782], ["Ba", 0.0328, 0.9545, 0.5161], ["O", 0.6281, 0.6675, 0.4685], ["O", 0.4426, 0.6679, 0.3642], ["O", 0.7804, 0.2493, 0.406], ["Ba", 0.2765, 0.6453, 0.7934], ["O", 0.0642, 0.3303, 0.771], ["O", 0.768, 0.8852, 0.7304], ["Si", 0.7832, 0.3703, 0.9322], ["O", 0.8253, 0.9945, 0.1452], ["Ba", 0.3439, 0.4939, 0.5123], ["Si", 0.971, 0.9464, 0.8542], ["O", 0.3406, 0.5257, 0.9923], ["Si", 0.6013, 0.3689, 0.7327], ["O", 0.4135, 0.9897, 0.304], ["O", 0.5571, 0.5614, 0.0441], ["O", 0.7512, 0.7902, 0.0656], ["Si", 0.7636, 0.9998, 0.8053], ["Si", 0.2928, 0.1772, 0.553], ["O", 0.0065, 0.682, 0.1551], ["O", 0.9808, 0.2331, 0.4822], ["Ba", 0.1304, 0.512, 0.1675], ["O", 0.3876, 0.1041, 0.5997], ["Si", 0.5333, 0.945, 0.3408], ["O", 0.631, 0.4397, 0.2158], ["O", 0.1223, 0.386, 0.555], ["O", 0.2057, 0.645, 0.4972], ["O", 0.1039, 0.9761, 0.8415], ["O", 0.5206, 0.2612, 0.7599], ["Ba", 0.85, 0.2556, 0.6741], ["Ba", 0.7134, 0.1617, 0.2147], ["Si", 0.5122, 0.7244, 0.4761], ["Ba", 0.7568, 0.8781, 0.4315], ["O", 0.1765, 0.8499, 0.4012], ["Ba", 0.6036, 0.6715, 0.741], ["Si", 0.0351, 0.424, 0.87], ["O", 0.8397, 0.6567, 0.3122], ["O", 0.5127, 0.1009, 0.1308], ["O", 0.5356, 0.4755, 0.7617], ["Si", 0.6143, 0.4456, 0.0799], ["Ba", 0.5883, 0.1453, 0.5659], ["O", 0.1454, 0.7687, 0.9059], ["Si", 0.86, 0.7928, 0.703], ["O", 0.3381, 0.2773, 0.4638]]}, "run_times": ["r²SCAN and HSE06 on the channel's crystal in our DFT code (4 atoms): 11 s on 16 vCPUs (Intel Xeon).", "melt, quench and vibrations of the glass with PET-MAD, 6 runs (102 atoms): 1,307 to 1,697 s each on 4 vCPUs (AMD EPYC).", "r²SCAN relaxation of the glass in our DFT code, 6 runs (102 atoms): 195 to 742 s each on 16 vCPUs (Intel Xeon).", "levels of the glass in our DFT code, once with HSE06 and twice with dielectric-dependent PBE0, 6 runs (102 atoms): 338 to 494 s each on 16 vCPUs (Intel Xeon).", "melt and quench of the insulator on the channel with PET-MAD, 10 runs (288 atoms): 1,045 to 1,647 s each on 16 vCPUs (AMD EPYC).", "r²SCAN relaxation of the stack in our DFT code, 10 runs (378 atoms): 562 to 1,182 s each on 16 vCPUs (AMD EPYC, Intel Xeon)."]}